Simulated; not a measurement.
{"material": "amorphous Hf₀.₆Al₀.₄O₁.₈ on InP", "family": "amorphous insulators on silicon, germanium and other cubic channels", "design": {"channel": "InP", "host": "Hf", "guest": "Al", "share": 0.4, "nitrogen": 0}, "what": "one cell of amorphous Hf₀.₆Al₀.₄O₁.₈", "formula": "Al16Hf24O72", "method": "Quenched from the melt with the learned potential PET-MAD, which also gave the vibrations, and relaxed with its cell in r²SCAN (our DFT code). The gap with vibrations is from one snapshot, so its difference from the gap at rest is noisy. A gap is at Γ. It passes over one filled level for every 20 anions, and up to as many empty ones that are spread over fewer than ten atoms. The optical permittivity is from r²SCAN in VASP.", "check_against_measurements": {"summary": "This method failed its check, against internal photoemission from one group on 12 channels and photoemission from seven groups on silicon. Between channels, a change in the insulator's conduction edge over the channel's valence edge was 0.68 eV off (root mean square), where 0.5 was allowed and predicting no change gives 0.70. A change of insulator was 0.69 eV off for electrons, against 0.64, and 0.87 for holes, against 0.92. Without silica, both were about twice as far off as predicting no change. Against internal photoemission, the conduction edges of insulators other than silica lay 0.5 eV too low on silicon, on average, and 0.5 eV too high on germanium. Barriers for holes were 0.7 eV too high on average, and Al₂O₃'s and HfO₂'s on silicon 0.9 to 2.3 eV too high. Nine of the alloy channels weren't compared, SiGe among them. The channel's gap, which the barrier for electrons subtracts, is unchecked, as are the density, the permittivity and the bonds.", "properties": {}}, "caveats": ["By our own rule, a cell is partly crystallised if its cations' strongest Bragg peak is over half a perfect crystal's. Glassy ones have 0.15 to 0.4 of it, and some lie between.", "The hybrid's gaps of these glasses can miss those of real films by about 2 eV either way. Silica's is 9.9 eV against a measured 8.9 (Afanas'ev and Stesmans, 2000)."], "quench_ps": 13.8, "partly_crystallised": false, "density_g_cm3": 6.801, "optical_permittivity_zz": 3.434, "gap_ev": {"r2scan": 4.481, "hse06": 5.601, "dielectric_dependent_pbe0": 6.763, "dielectric_dependent_pbe0_with_vibrations": 6.366}, "cations": {"Al": {"anions_around": 4.5, "median_bond_angstrom": 1.811}, "Hf": {"anions_around": 6.375, "median_bond_angstrom": 2.112}}, "largest_force_left_ev_angstrom": 0.029, "structure_from_learned_potential": {"lattice_angstrom": [[11.352, 0.0, 0.0], [0.0, 11.352, 0.0], [0.0, 0.0, 11.352]], "sites_fractional": [["O", 0.2183, 0.1777, 0.6095], ["O", 0.8894, 0.265, 0.6907], ["O", 0.4247, 0.6225, 0.8361], ["O", 0.7639, 0.8649, 0.9996], ["Hf", 0.9688, 0.4248, 0.6942], ["Hf", 0.7665, 0.3808, 0.2925], ["Al", 0.4238, 0.8182, 0.0874], ["Hf", 0.7494, 0.505, 0.9606], ["O", 0.6506, 0.2658, 0.2433], ["O", 0.3419, 0.4888, 0.5301], ["O", 0.7884, 0.8398, 0.2544], ["Hf", 0.5047, 0.7701, 0.8096], ["O", 0.4137, 0.4052, 0.1955], ["O", 0.5492, 0.1715, 0.7437], ["O", 0.3092, 0.9199, 0.0647], ["Hf", 0.2452, 0.3915, 0.1693], ["Al", 0.77, 0.785, 0.8572], ["O", 0.7863, 0.0749, 0.7101], ["O", 0.2101, 0.72, 0.9206], ["Al", 0.2157, 0.4185, 0.8376], ["O", 0.4318, 0.6204, 0.3066], ["Al", 0.9351, 0.8317, 0.2976], ["O", 0.536, 0.0708, 0.3506], ["Hf", 0.5759, 0.3009, 0.8786], ["O", 0.4899, 0.099, 0.09], ["O", 0.755, 0.3377, 0.8906], ["Hf", 0.2957, 0.6264, 0.4238], ["O", 0.8123, 0.5031, 0.7523], ["O", 0.5698, 0.434, 0.7521], ["O", 0.0707, 0.8049, 0.602], ["O", 0.24, 0.2325, 0.1065], ["O", 0.1526, 0.0509, 0.9783], ["O", 0.0187, 0.6029, 0.6766], ["Al", 0.0067, 0.0737, 0.0193], ["O", 0.6542, 0.9041, 0.8152], ["O", 0.5186, 0.8463, 0.2028], ["O", 0.6497, 0.5039, 0.2878], ["O", 0.4213, 0.2593, 0.5258], ["O", 0.0626, 0.4049, 0.1775], ["Hf", 0.5263, 0.5303, 0.1653], ["Hf", 0.0661, 0.5908, 0.2589], ["Hf", 0.3737, 0.1764, 0.7231], ["O", 0.9625, 0.0263, 0.1553], ["Hf", 0.8418, 0.1555, 0.5444], ["O", 0.9356, 0.755, 0.4324], ["O", 0.2332, 0.5466, 0.7519], ["O", 0.6754, 0.6226, 0.0894], ["O", 0.3235, 0.837, 0.7563], ["Hf", 0.4123, 0.5165, 0.6963], ["O", 0.4092, 0.2422, 0.91], ["Hf", 0.9115, 0.7182, 0.6008], ["Al", 0.948, 0.3221, 0.1117], ["Hf", 0.3277, 0.1202, 0.0158], ["O", 0.1515, 0.7218, 0.366], ["O", 0.0755, 0.3792, 0.5482], ["O", 0.8383, 0.3126, 0.4511], ["O", 0.9896, 0.0404, 0.6274], ["Hf", 0.6836, 0.9454, 0.3514], ["Al", 0.579, 0.1369, 0.2136], ["O", 0.9522, 0.2224, 0.9953], ["Hf", 0.2587, 0.3306, 0.511], ["Hf", 0.2284, 0.9041, 0.9035], ["O", 0.2018, 0.2841, 0.3526], ["Al", 0.098, 0.8438, 0.4534], ["O", 0.3783, 0.8081, 0.4217], ["O", 0.9234, 0.2443, 0.2474], ["O", 0.3197, 0.3503, 0.7332], ["Hf", 0.0251, 0.3408, 0.3759], ["O", 0.6612, 0.671, 0.8232], ["O", 0.6605, 0.1443, 0.5367], ["O", 0.2635, 0.4544, 0.9806], ["Hf", 0.3501, 0.8818, 0.577], ["Al", 0.6262, 0.7531, 0.5514], ["O", 0.868, 0.8253, 0.7406], ["O", 0.0292, 0.9408, 0.3501], ["Al", 0.954, 0.0831, 0.299], ["O", 0.9672, 0.7237, 0.1868], ["O", 0.541, 0.6188, 0.62], ["O", 0.8509, 0.6637, 0.9484], ["Hf", 0.804, 0.734, 0.1068], ["Al", 0.5142, 0.1466, 0.4851], ["Hf", 0.6281, 0.009, 0.6699], ["Al", 0.6741, 0.5607, 0.701], ["Al", 0.113, 0.0843, 0.5443], ["Al", 0.9644, 0.9515, 0.7542], ["O", 0.9319, 0.491, 0.3349], ["O", 0.0679, 0.3827, 0.8242], ["O", 0.7454, 0.6598, 0.5911], ["O", 0.7017, 0.909, 0.5386], ["Al", 0.276, 0.6106, 0.0098], ["O", 0.2788, 0.7061, 0.5876], ["O", 0.6799, 0.1363, 0.9301], ["Hf", 0.8385, 0.1854, 0.847], ["O", 0.5831, 0.4376, 0.0035], ["O", 0.186, 0.4973, 0.3575], ["O", 0.4109, 0.663, 0.074], ["O", 0.018, 0.158, 0.4374], ["Al", 0.4868, 0.7626, 0.3238], ["O", 0.4456, 0.041, 0.5897], ["O", 0.3237, 0.0497, 0.8369], ["O", 0.2021, 0.959, 0.5073], ["O", 0.6824, 0.0254, 0.1759], ["Hf", 0.1662, 0.7086, 0.7302], ["O", 0.822, 0.0519, 0.3848], ["O", 0.1967, 0.5864, 0.1434], ["Hf", 0.632, 0.9887, 0.009], ["O", 0.9306, 0.0322, 0.8853], ["O", 0.6155, 0.7742, 0.4], ["O", 0.5021, 0.8641, 0.9612], ["O", 0.5224, 0.8383, 0.6417], ["O", 0.0871, 0.8712, 0.8082], ["O", 0.8301, 0.4262, 0.1052]]}, "structure_after_r2scan": {"lattice_angstrom": [[11.908, 0.072, 0.12], [0.072, 11.092, 0.052], [0.12, 0.052, 10.848]], "sites_fractional": [["O", 0.2221, 0.1993, 0.6119], ["O", 0.8982, 0.2655, 0.7165], ["O", 0.4216, 0.593, 0.8037], ["O", 0.7368, 0.8476, 0.0071], ["Hf", 0.9675, 0.4323, 0.7197], ["Hf", 0.7729, 0.3814, 0.2927], ["Al", 0.4101, 0.7983, 0.0582], ["Hf", 0.7401, 0.4889, 0.9614], ["O", 0.6764, 0.2565, 0.23], ["O", 0.3393, 0.5168, 0.5191], ["O", 0.8098, 0.8516, 0.254], ["Hf", 0.5057, 0.7443, 0.7793], ["O", 0.4104, 0.392, 0.2004], ["O", 0.5427, 0.1467, 0.7577], ["O", 0.3496, 0.9531, 0.0467], ["Hf", 0.2474, 0.3754, 0.1865], ["Al", 0.7622, 0.7691, 0.8532], ["O", 0.7745, 0.0838, 0.6889], ["O", 0.2697, 0.7512, 0.004], ["Al", 0.2083, 0.447, 0.8512], ["O", 0.4473, 0.6244, 0.3076], ["Al", 0.9604, 0.8587, 0.2553], ["O", 0.4572, 0.1588, 0.3261], ["Hf", 0.5766, 0.2508, 0.9202], ["O", 0.5051, 0.1411, 0.0652], ["O", 0.7412, 0.3075, 0.9056], ["Hf", 0.2886, 0.6416, 0.3865], ["O", 0.812, 0.4885, 0.7763], ["O", 0.5941, 0.4163, 0.7246], ["O", 0.0263, 0.8397, 0.5895], ["O", 0.2254, 0.222, 0.1085], ["O", 0.1489, 0.0277, 0.9868], ["O", 0.9908, 0.6071, 0.6462], ["Al", 0.0084, 0.0576, 0.0161], ["O", 0.6582, 0.8705, 0.7827], ["O", 0.5077, 0.843, 0.1684], ["O", 0.6451, 0.4834, 0.3164], ["O", 0.4305, 0.2918, 0.5621], ["O", 0.0704, 0.4229, 0.1782], ["Hf", 0.5315, 0.5107, 0.1783], ["Hf", 0.0543, 0.611, 0.274], ["Hf", 0.3687, 0.1958, 0.7215], ["O", 0.9629, 0.0061, 0.1619], ["Hf", 0.8791, 0.1639, 0.5602], ["O", 0.9565, 0.732, 0.391], ["O", 0.1919, 0.5922, 0.7962], ["O", 0.6814, 0.6031, 0.1107], ["O", 0.3383, 0.8303, 0.7471], ["Hf", 0.4484, 0.4837, 0.6668], ["O", 0.4022, 0.2594, 0.8971], ["Hf", 0.8855, 0.7381, 0.5616], ["Al", 0.9656, 0.3282, 0.1057], ["Hf", 0.328, 0.1267, 0.0094], ["O", 0.1607, 0.7551, 0.3268], ["O", 0.066, 0.3755, 0.5714], ["O", 0.8502, 0.3163, 0.4588], ["O", 0.006, 0.0587, 0.6508], ["Hf", 0.7125, 0.9547, 0.3686], ["Al", 0.5634, 0.1615, 0.2188], ["O", 0.9531, 0.2093, 0.9971], ["Hf", 0.2363, 0.3708, 0.5317], ["Hf", 0.2393, 0.901, 0.8987], ["O", 0.2019, 0.3121, 0.3626], ["Al", 0.1162, 0.8527, 0.4512], ["O", 0.3792, 0.8149, 0.4054], ["O", 0.9519, 0.2443, 0.2475], ["O", 0.2968, 0.3826, 0.7288], ["Hf", 0.0224, 0.3597, 0.3838], ["O", 0.6585, 0.6444, 0.8283], ["O", 0.6168, 0.0749, 0.4891], ["O", 0.2564, 0.46, 0.0013], ["Hf", 0.3515, 0.8904, 0.5694], ["Al", 0.6362, 0.7418, 0.5363], ["O", 0.873, 0.8103, 0.7466], ["O", 0.0351, 0.9506, 0.358], ["Al", 0.9695, 0.0907, 0.3079], ["O", 0.9766, 0.7298, 0.1529], ["O", 0.5496, 0.6263, 0.6125], ["O", 0.8411, 0.6541, 0.9506], ["Hf", 0.8038, 0.7197, 0.1154], ["Al", 0.4825, 0.1596, 0.4785], ["Hf", 0.6227, 0.0075, 0.6697], ["Al", 0.687, 0.5411, 0.6989], ["Al", 0.1246, 0.0986, 0.5573], ["Al", 0.9774, 0.9265, 0.7474], ["O", 0.9208, 0.4982, 0.3289], ["O", 0.0678, 0.3986, 0.8519], ["O", 0.7493, 0.6297, 0.5759], ["O", 0.749, 0.8618, 0.536], ["Al", 0.2944, 0.6017, 0.0521], ["O", 0.2253, 0.7407, 0.5476], ["O", 0.6837, 0.0911, 0.9376], ["Hf", 0.8325, 0.1623, 0.8588], ["O", 0.5842, 0.4165, 0.0136], ["O", 0.1401, 0.5244, 0.4134], ["O", 0.4367, 0.6343, 0.0718], ["O", 0.0328, 0.1691, 0.4467], ["Al", 0.4929, 0.7738, 0.31], ["O", 0.4146, 0.0577, 0.5871], ["O", 0.3047, 0.0634, 0.8294], ["O", 0.2038, 0.9712, 0.5144], ["O", 0.6393, 0.0188, 0.2116], ["Hf", 0.1248, 0.7072, 0.6929], ["O", 0.8412, 0.0664, 0.4003], ["O", 0.2353, 0.5783, 0.2056], ["Hf", 0.6047, 0.9566, 0.0381], ["O", 0.9319, 0.0083, 0.8854], ["O", 0.6168, 0.7909, 0.3832], ["O", 0.5032, 0.8403, 0.9357], ["O", 0.5263, 0.849, 0.61], ["O", 0.101, 0.8503, 0.8082], ["O", 0.8402, 0.4191, 0.1033]]}, "run_times": ["r²SCAN and HSE06 on the channel's crystal in our DFT code (8 atoms): 28 s on 16 vCPUs (AMD EPYC).", "melt, quench and vibrations of the glass with PET-MAD, 6 runs (112 atoms): 1,629 to 2,533 s each on 4 vCPUs (AMD EPYC).", "r²SCAN relaxation of the glass in our DFT code, 6 runs (112 atoms): 223 to 724 s each on 16 vCPUs (AMD EPYC, Intel Xeon).", "levels of the glass in our DFT code, once with HSE06 and twice with dielectric-dependent PBE0, 6 runs (112 atoms): 414 to 774 s each on 16 vCPUs (AMD EPYC, Intel Xeon).", "melt and quench of the insulator on the channel with PET-MAD, 10 runs (254 atoms): 1,169 to 1,698 s each on 16 vCPUs (AMD EPYC).", "r²SCAN relaxation of the stack in our DFT code, 10 runs (254 atoms): 246 to 497 s each on 16 vCPUs (AMD EPYC, Intel Xeon)."]}